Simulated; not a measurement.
{"title": "The resistivity that NiAl's own point defects add", "method": "Plane-wave PAW DFT, at 570 eV with a Fermi–Dirac smearing of 0.1 eV. In a small cell of 64 sites, r²SCAN relaxed each defect from one or more shaken starts with no symmetry, and the lowest end was searched for lower electronic and magnetic states in each functional but LAK, which is run without spin, and only where r²SCAN finds no moment. A moment that gains under 0.01 eV is dropped. That form, and up to two within 0.2 eV of it, were then relaxed with their symmetry held in a large cell of 216 sites at the crystal's own lattice, which chose between them. The resistivity is that of a lone defect in the infinite metal, to all orders in the large cell's self-consistent potential (on 4×4×4 k-points), and is averaged over its equivalent sites and orientations. One at.% is one defect for each 100 of the crystal's atoms. PBEsol, RPBE and LAK take the same structure, scaled to their own volume of the crystal. It's the cold, dilute limit, with no phonons, clusters or Kondo effect, and with no spin–orbit coupling unless that is named.", "our tests": "In our r²SCAN tests on about ten symmetric defects in six good metals, a denser mesh or a smearing of 0.04 eV changed the resistivity by at most 2%, and a cell of half the size by at most 4% (or 5% for one very weak scatterer). On 28 impurities' places, about twice as many fresh starts of the same kinds found nothing lower by more than about 0.01 eV, but other kinds of start often did. The functionals' spread is no bound on the error.", "lab check": "This method passed its lab check on elemental metals. The main method differed from the measured residual resistivities of 67 solutes and vacancies, in 12 elemental metals, by 30% on average, where our limit for passing is 35%. The 6 vacancies were off by a factor of 1.6 on average (5 too high), and the 12 solutes in cobalt by a factor of 1.6 on average (11 too low). The worst was a magnetic solute, too low by a factor of 4.9 in r²SCAN, but within a quarter in three other functionals. The main method differed from 6 less certain values, among them Ru's only two, by a factor of 2.3 on average. We found no measurement for Rh, Ir or a compound.", "host": {"formula": "NiAl", "structure": "CsCl type", "space group": "Pm-3m (221)", "a, b and c in r²SCAN, Å": [2.864, 2.864, 2.864]}, "defects": [{"defect": "Ni begun between the sites, with a host atom displaced", "the added resistivity in the dilute limit, in µΩ·cm per at.%, as a mean over directions": {"r²SCAN": 10.0, "PBEsol": 9.63, "RPBE": 9.61, "LAK": 10.8}, "the methods' range, as % of their mean": 12, "that resistivity from the small cell, in r²SCAN": {"relaxed": 8.96}, "the relaxed defect, in r²SCAN": {"nearest atoms' distances from it, Å (and those of their sites in the perfect crystal)": ["1 Ni at 2.07 (1.03)", "2 Al at 2.13 (1.74)", "2 Ni at 2.37 (2.25)"], "largest move of a host atom, Å": 1.03, "swelling of the crystal at a fixed number of sites, Å³, from the stress": 20.1, "Bader charge, e": -1.79, "host atoms' median Bader charges, e": {"Ni": -1.94, "Al": 1.95}}, "search": {"starts": 5, "of which ended in this form": 2, "next lowest ends, in r²SCAN": [{"eV higher, in the large cell": 0.26, "nearest atoms": {"Al": 3, "Ni": 2}, "shortest distance, Å": 2.05}]}, "doubts": ["Some of these results are doubtful; see the notes after them."], "notes_on_the_results": {"doubts": ["A host atom has moved 1.03 Å from its site, so the name says only how the defect began, and the method is less reliable for it.", "Its r²SCAN energy of formation is about 0.5 eV lower than in the small cell, and so may not have converged."]}}, {"defect": "Al begun between the sites, with a host atom displaced", "the added resistivity in the dilute limit, in µΩ·cm per at.%, as a mean over directions": {"r²SCAN": 11.5, "PBEsol": 11.0, "RPBE": 10.9, "LAK": 12.2}, "the methods' range, as % of their mean": 11, "that resistivity from the small cell, in r²SCAN": {"relaxed": 9.85}, "the relaxed defect, in r²SCAN": {"nearest atoms' distances from it, Å (and those of their sites in the perfect crystal)": ["1 Ni at 2.25 (0.12)", "2 Al at 2.56 (2.39)", "2 Al at 2.57 (2.45)", "1 Ni at 2.62 (2.75)", "1 Ni at 2.65 (2.82)", "2 Al at 2.66 (2.57)", "2 Al at 2.80 (2.52)"], "largest move of a host atom, Å": 2.16, "swelling of the crystal at a fixed number of sites, Å³, from the stress": 26.4, "Bader charge, e": 0.93, "host atoms' median Bader charges, e": {"Ni": -1.95, "Al": 1.95}}, "search": {"starts": 8, "of which ended in this form": 1, "next lowest ends, in r²SCAN": [{"eV higher, in the small cell": 0.23, "nearest atoms": {"Ni": 6, "Al": 3}, "shortest distance, Å": 2.11}]}, "doubts": ["Some of these results are doubtful; see the notes after them."], "notes_on_the_results": {"doubts": ["A host atom has moved 2.16 Å from its site, so the name says only how the defect began, and the method is less reliable for it.", "Its r²SCAN energy of formation is about 0.7 eV lower than in the small cell, and so may not have converged.", "Even the large cell's outer half moves by 0.03 Å (rms), where under 0.01 is usual, so the defect's resistivity and energy may depend on the cell."]}}, {"defect": "a vacancy on the Ni site", "the added resistivity in the dilute limit, in µΩ·cm per at.%, as a mean over directions": {"r²SCAN": 4.15, "PBEsol": 3.92, "RPBE": 3.89, "LAK": 4.38}, "the methods' range, as % of their mean": 12, "that resistivity from the small cell, in r²SCAN": {"relaxed": 4.51, "with the host's atoms left on their sites": 4.16}, "the relaxed defect, in r²SCAN": {"nearest atoms' distances from the empty site, Å (and those of their sites in the perfect crystal)": ["8 Al at 2.42 (2.48)", "6 Ni at 2.90 (2.86)"], "largest move of a host atom, Å": 0.06, "swelling of the crystal at a fixed number of sites, Å³, from the stress": -3.0}, "search": {"starts": 1}}, {"defect": "a vacancy on the Al site", "the added resistivity in the dilute limit, in µΩ·cm per at.%, as a mean over directions": {"r²SCAN": 5.17, "PBEsol": 4.91, "RPBE": 4.98, "LAK": 5.47}, "the methods' range, as % of their mean": 11, "that resistivity from the small cell, in r²SCAN": {"relaxed": 5.34, "with the host's atoms left on their sites": 5.41}, "the relaxed defect, in r²SCAN": {"nearest atoms' distances from the empty site, Å (and those of their sites in the perfect crystal)": ["8 Ni at 2.45 (2.48)", "6 Al at 2.83 (2.86)"], "largest move of a host atom, Å": 0.03, "swelling of the crystal at a fixed number of sites, Å³, from the stress": -5.5}, "search": {"starts": 1}, "doubts": ["Some of these results are doubtful; see the notes after them."], "notes_on_the_results": {"doubts": ["These values are the plain vacancy's, which is metastable. "]}}, {"defect": "Ni on the Al site", "the added resistivity in the dilute limit, in µΩ·cm per at.%, as a mean over directions": {"r²SCAN": 3.65, "PBEsol": 3.58, "RPBE": 3.66, "LAK": 3.79}, "the methods' range, as % of their mean": 6, "that resistivity from the small cell, in r²SCAN": {"relaxed": 3.94, "with the host's atoms left on their sites": 4.48}, "the relaxed defect, in r²SCAN": {"nearest atoms' distances from it, Å (and those of their sites in the perfect crystal)": ["8 Ni at 2.50 (2.48)", "6 Al at 2.80 (2.86)"], "largest move of a host atom, Å": 0.06, "swelling of the crystal at a fixed number of sites, Å³, from the stress": -3.0, "Bader charge, e": -0.22, "host atoms' median Bader charges, e": {"Ni": -1.93, "Al": 1.93}}, "search": {"starts": 1}}, {"defect": "Al on the Ni site", "the added resistivity in the dilute limit, in µΩ·cm per at.%, as a mean over directions": {"r²SCAN": 2.86, "PBEsol": 2.73, "RPBE": 2.69, "LAK": 2.98}, "the methods' range, as % of their mean": 10, "that resistivity from the small cell, in r²SCAN": {"relaxed": 2.55, "with the host's atoms left on their sites": 3.86}, "the relaxed defect, in r²SCAN": {"nearest atoms' distances from it, Å (and those of their sites in the perfect crystal)": ["8 Al at 2.60 (2.48)", "6 Ni at 2.80 (2.86)"], "largest move of a host atom, Å": 0.12, "swelling of the crystal at a fixed number of sites, Å³, from the stress": 6.7, "Bader charge, e": 0.03, "host atoms' median Bader charges, e": {"Ni": -1.94, "Al": 1.94}}, "search": {"starts": 1}}], "off its composition": {"about": "The host's chemical potentials are those of dilute vacancies and antisites (and of any self-interstitials that were calculated) at a low temperature. An excess is held by the commonest of them, as long as that has under 2% of its sites at 400 °C. Near that limit, or near a switch, several defects share it. In our tests the given value was then up to 45% off at that limit, and up to severalfold or more at a switch. No second phase is allowed for, so a real compound may not get that far off its composition.", "energies of formation at the exact composition, eV": {"Ni begun between the sites, with a host atom displaced": {"r²SCAN": 4.26, "PBEsol": 4.1, "RPBE": 3.8}, "Al begun between the sites, with a host atom displaced": {"r²SCAN": 5.87, "PBEsol": 5.67, "RPBE": 5.24}, "a vacancy on the Ni site": {"r²SCAN": 0.68, "PBEsol": 0.66, "RPBE": 0.6}, "a vacancy on the Al site": {"r²SCAN": 1.81, "PBEsol": 1.86, "RPBE": 1.55}, "Ni on the Al site": {"r²SCAN": 0.68, "PBEsol": 0.66, "RPBE": 0.6}, "Al on the Ni site": {"r²SCAN": 2.11, "PBEsol": 2.06, "RPBE": 1.92}}, "an excess of Ni": {"is held by": {"r²SCAN": "Ni on the Al site", "PBEsol": "Ni on the Al site", "RPBE": "Ni on the Al site"}, "added resistivity in the dilute limit, µΩ·cm for each at.% more Ni": {"r²SCAN": 3.65, "PBEsol": 3.58, "RPBE": 3.66}}, "an excess of Al": {"is held by": {"r²SCAN": "a vacancy on the Ni site", "PBEsol": "a vacancy on the Ni site", "RPBE": "a vacancy on the Ni site"}, "added resistivity in the dilute limit, µΩ·cm for each at.% more Al": {"r²SCAN": 8.3, "PBEsol": 7.84, "RPBE": 7.78}}}, "series": ["The resistivity of compounds for wiring that are off their composition", "The resistivity of self-interstitials in conductors for wiring", "The resistivity of vacancies in conductors for wiring", "The resistivity of antisites in conductors for wiring"], "structures, in r²SCAN": {"crystal": {"primitive vectors, Å": [[2.864, 0.0, 0.0], [0.0, 2.864, 0.0], [0.0, 0.0, 2.864]], "atoms, Å": ["Ni 0 0 0", "Al 1.432 1.432 1.432"], "supercell, in primitive vectors": [[3, 3, 3], [-3, 3, -3], [-3, -3, 3]]}, "Ni begun between the sites, with a host atom displaced": {"place in the crystal, Å": [0.0, 0.731, 0.731], "nearest atoms, from there": ["Ni 0 0 0", "Ni 0 -1.462 -1.462", "Al -1.771 0.839 0.839", "Al 1.771 0.839 0.839", "Ni 0 -0.7 2.261", "Ni 0 2.261 -0.7", "Al 1.394 0.642 -2.105", "Al 1.394 -2.105 0.642", "Al -1.394 -2.105 0.642", "Al -1.394 0.642 -2.105", "Ni 0 2.045 2.045", "Ni 2.91 -0.732 -0.732", "Ni -2.91 -0.732 -0.732", "Al 1.77 -2.302 -2.302", "Al -1.77 -2.302 -2.302", "Ni 2.933 2.159 -0.777", "Ni 2.933 -0.777 2.159", "Ni -2.933 -0.777 2.159", "Ni -2.933 2.159 -0.777", "Ni 0 -0.764 -3.725", "Ni 0 -3.725 -0.764", "Al -1.468 0.709 3.582", "Al -1.468 3.582 0.709", "Al 1.468 0.709 3.582", "Al 1.468 3.582 0.709", "Ni 0 2.102 -3.566", "Ni 0 -3.566 2.102"]}, "Al begun between the sites, with a host atom displaced": {"place in the crystal, Å": [0.0, -0.051, 0.11], "nearest atoms, from there": ["Al 0 0 0", "Ni 0 -0.656 -2.149", "Al 1.571 -1.459 1.405", "Al -1.571 -1.459 1.405", "Al -1.521 1.55 1.381", "Al 1.521 1.55 1.381", "Ni 0 0.033 2.623", "Ni 0 -2.642 -0.17", "Al 1.434 1.489 -1.671", "Al -1.434 1.489 -1.671", "Al 1.811 -1.563 -1.45", "Al -1.811 -1.563 -1.45", "Ni 0 2.822 -0.115", "Ni 2.893 0.099 -0.077", "Ni -2.893 0.099 -0.077", "Ni 0 0.723 -3.703", "Ni 0 -2.798 2.732", "Ni 0 2.91 2.749", "Ni 2.903 0.063 2.767", "Ni -2.903 0.063 2.767", "Ni 2.871 2.902 -0.14", "Ni -2.871 2.902 -0.14", "Ni 0 -2.92 -2.938", "Ni 2.986 -2.897 -0.028", "Ni -2.986 -2.897 -0.028", "Ni 2.91 0.045 -2.983", "Ni -2.91 0.045 -2.983"]}, "a vacancy on the Ni site": {"place in the crystal, Å": [0.0, 0.0, 0.0], "nearest atoms, from there": ["Al 1.4 -1.4 -1.4", "Al -1.4 1.4 1.4", "Al 1.4 1.4 1.4", "Al 1.4 1.4 -1.4", "Al 1.4 -1.4 1.4", "Al -1.4 -1.4 -1.4", "Al -1.4 -1.4 1.4", "Al -1.4 1.4 -1.4", "Ni 2.902 0 0", "Ni -2.902 0 0", "Ni 0 0 2.902", "Ni 0 0 -2.902", "Ni 0 2.902 0", "Ni 0 -2.902 0", "Ni 0 2.847 -2.847", "Ni 0 -2.847 2.847", "Ni 0 -2.847 -2.847", "Ni 2.847 2.847 0", "Ni 2.847 -2.847 0", "Ni 2.847 0 2.847", "Ni 2.847 0 -2.847", "Ni -2.847 0 2.847", "Ni -2.847 2.847 0", "Ni 0 2.847 2.847", "Ni -2.847 -2.847 0", "Ni -2.847 0 -2.847"]}, "a vacancy on the Al site": {"place in the crystal, Å": [1.432, 1.432, 1.432], "nearest atoms, from there": ["Ni 1.416 -1.416 -1.416", "Ni 1.416 1.416 -1.416", "Ni 1.416 -1.416 1.416", "Ni -1.416 -1.416 -1.416", "Ni -1.416 -1.416 1.416", "Ni -1.416 1.416 -1.416", "Ni -1.416 1.416 1.416", "Ni 1.416 1.416 1.416", "Al 2.835 0 0", "Al -2.835 0 0", "Al 0 0 2.835", "Al 0 0 -2.835", "Al 0 2.835 0", "Al 0 -2.835 0", "Al 0 2.854 -2.854", "Al 0 -2.854 2.854", "Al 0 -2.854 -2.854", "Al 2.854 2.854 0", "Al 2.854 -2.854 0", "Al 2.854 0 2.854", "Al 2.854 0 -2.854", "Al -2.854 0 2.854", "Al -2.854 2.854 0", "Al 0 2.854 2.854", "Al -2.854 -2.854 0", "Al -2.854 0 -2.854"]}, "Ni on the Al site": {"place in the crystal, Å": [1.432, 1.432, 1.432], "nearest atoms, from there": ["Ni 0 0 0", "Ni 1.442 -1.442 -1.442", "Ni 1.442 1.442 -1.442", "Ni 1.442 -1.442 1.442", "Ni -1.442 -1.442 -1.442", "Ni -1.442 -1.442 1.442", "Ni -1.442 1.442 -1.442", "Ni -1.442 1.442 1.442", "Ni 1.442 1.442 1.442", "Al 2.804 0 0", "Al -2.804 0 0", "Al 0 0 2.804", "Al 0 0 -2.804", "Al 0 2.804 0", "Al 0 -2.804 0", "Al 0 2.867 -2.867", "Al 0 -2.867 2.867", "Al 0 -2.867 -2.867", "Al 2.867 2.867 0", "Al 2.867 -2.867 0", "Al 2.867 0 2.867", "Al 2.867 0 -2.867", "Al -2.867 0 2.867", "Al -2.867 2.867 0", "Al 0 2.867 2.867", "Al -2.867 -2.867 0", "Al -2.867 0 -2.867"]}, "Al on the Ni site": {"place in the crystal, Å": [0.0, 0.0, 0.0], "nearest atoms, from there": ["Al 0 0 0", "Al 1.499 -1.499 -1.499", "Al -1.499 1.499 1.499", "Al 1.499 1.499 1.499", "Al 1.499 1.499 -1.499", "Al 1.499 -1.499 1.499", "Al -1.499 -1.499 -1.499", "Al -1.499 -1.499 1.499", "Al -1.499 1.499 -1.499", "Ni 2.798 0 0", "Ni -2.798 0 0", "Ni 0 0 2.798", "Ni 0 0 -2.798", "Ni 0 2.798 0", "Ni 0 -2.798 0", "Ni 0 2.877 -2.877", "Ni 0 -2.877 2.877", "Ni 0 -2.877 -2.877", "Ni 2.877 2.877 0", "Ni 2.877 -2.877 0", "Ni 2.877 0 2.877", "Ni 2.877 0 -2.877", "Ni -2.877 0 2.877", "Ni -2.877 2.877 0", "Ni 0 2.877 2.877", "Ni -2.877 -2.877 0", "Ni -2.877 0 -2.877"]}}, "run_times": ["r²SCAN relaxation of the perfect crystal (2 atoms): 6 s on 8 vCPUs (AMD EPYC).", "r²SCAN relaxations from several starts, without symmetry, in the DFT code, 6 runs (63 to 65 atoms): 268 to 1,152 s each on 16 vCPUs (AMD EPYC).", "r²SCAN relaxation, 7 runs (215 to 217 atoms): 51 to 460 s each on 16 vCPUs (AMD EPYC).", "r²SCAN search for lower electronic states in the DFT code, 6 runs (63 to 65 atoms): 151 to 398 s each on 16 vCPUs (AMD EPYC).", "PBEsol stresses of the perfect crystal, for its volume, in the DFT code (2 atoms): 8 s on 8 vCPUs (AMD EPYC).", "PBEsol search for lower electronic states in the DFT code, 6 runs (63 to 65 atoms): 54 to 124 s each on 16 vCPUs (AMD EPYC).", "RPBE stresses of the perfect crystal, for its volume, in the DFT code (2 atoms): 9 s on 8 vCPUs (AMD EPYC).", "RPBE search for lower electronic states in the DFT code, 6 runs (63 to 65 atoms): 57 to 138 s each on 16 vCPUs (AMD EPYC).", "r²SCAN residual resistivity in the DFT code, 15 runs (63 to 217 atoms): 21 to 641 s each on 16 vCPUs (AMD EPYC).", "PBEsol residual resistivity in the DFT code, in which at least one calculation stopped for want of memory, 2 runs: 323 to 396 s each on 16 vCPUs (AMD EPYC).", "PBEsol residual resistivity in the DFT code, 2 runs (217 atoms): 25 s each on one H200.", "RPBE residual resistivity in the DFT code, 5 runs (215 to 217 atoms): 129 to 387 s each on 16 vCPUs (AMD EPYC).", "LAK stresses of the perfect crystal, for its volume, in the DFT code (2 atoms): 10 s on 8 vCPUs (AMD EPYC).", "LAK residual resistivity in the DFT code, in which at least one calculation stopped for want of memory, 2 runs: 149 to 453 s each on 16 vCPUs (AMD EPYC).", "LAK residual resistivity in the DFT code, 2 runs (217 atoms): 33 to 36 s each on one H200.", "r²SCAN single point on the perfect supercell in the DFT code, 2 runs (64 to 216 atoms): 8 to 26 s each on 16 vCPUs (AMD EPYC).", "PBEsol single point on the perfect supercell in the DFT code (216 atoms): 20 s on 16 vCPUs (AMD EPYC).", "RPBE single point on the perfect supercell in the DFT code (216 atoms): 25 s on 16 vCPUs (AMD EPYC).", "r²SCAN stresses of the perfect crystal, for its volume, in the DFT code (2 atoms): 9 s on 8 vCPUs (AMD EPYC).", "r²SCAN residual resistivity in the DFT code, in which at least one calculation stopped for want of memory: 417 s on 16 vCPUs (AMD EPYC).", "r²SCAN residual resistivity in the DFT code (217 atoms): 32 s on one H200.", "RPBE residual resistivity in the DFT code, in which at least one calculation stopped for want of memory: 154 s on 16 vCPUs (AMD EPYC).", "RPBE residual resistivity in the DFT code (217 atoms): 27 s on one H200.", "PBEsol residual resistivity in the DFT code, 4 runs (215 to 216 atoms): 129 to 174 s each on 16 vCPUs (AMD EPYC).", "LAK residual resistivity in the DFT code, 4 runs (215 to 216 atoms): 177 to 318 s each on 16 vCPUs (AMD EPYC)."]}